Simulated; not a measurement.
{"material": "amorphous SiO₂/largely crystalline HfO₂ with an oxide layer of 75% Ta and 25% In", "family": "dipole layers between amorphous silica and largely crystalline hafnia", "design": {"dopant": "In", "codopant": "Ta", "share": 75}, "added_cations_1e14_per_cm2": {"In": 1.81, "Ta": 5.44}, "method": "Learned potentials made this structure. NEP89 quenched the two films, and PET-MAD relaxed them, and then, with every mass set to 25 u, melted the middle of the stack at 5000 K, held it at 3200 K for 4.5 ps, cooled it to 1400 K in 9 ps and then to 100 K, and relaxed it. r²SCAN at 500 eV (PAW, Γ point, dipole correction) then relaxed it for up to 12 steps, towards 0.12 eV/Å. Atoms tagged 0 stayed where the potentials put them, and those tagged 2 moved as one body. The undoped stacks' and crystalline oxides' values were calculated beforehand in the DFT code, with the same PAW files. A threshold shift is the vacuum step of a blank, which is the same stack with a layer of HfO₂, less this stack's.", "check_against_measurements": "This method missed its check: for six elements, differences between mean shifts were 0.32 V off, where 0.25 was allowed and predicting no change gives 0.44. That supports a large change's direction, and not its size. The other quantities are unchecked. No measured shift was compared for In.", "limits": "There is no silicon channel, gate metal or fixed charge, and the layer was put at the interface by hand. The potentials have no explicit long-range electrostatics. PET-MAD's energies favour large dipoles more than r²SCAN's do, so it probably exaggerates differences between layers. The slab's free faces can set its gap. The melt's height is fixed by an assumed volume for each oxide, which the added thickness mostly repeats.", "note": "This is one small glass. Its step scatters from glass to glass by 0.6 to 1.2 V, depending on the layer, so only the mean of many is a prediction. A state's shares are as the DFT code divides it among the atoms, and another division would give other shares.", "zero_of_the_shifts": "The blank only adds HfO₂ to HfO₂, which should shift nothing, yet its vacuum step lies 0.26 ± 0.05 V from that of the stack with no layer, for an unknown cause. So the zero of these shifts is unsure by about that much, and those from the blank were mostly more negative than the measured ones. This layer's mean shift is negative from the blank and positive from the stack with no layer, so the calculation doesn't show which way it moves a threshold.", "threshold_shift_of_all_cells_V": {"mean": -0.148, "standard_error": 0.063, "cells": 125, "mean_from_the_stack_with_no_layer": 0.108}, "r2SCAN": {"vacuum_step_hafnia_less_silica_eV": -0.665, "slab_gap_eV": 3.314, "highest_filled_state_shares": {"O": 0.95, "Si": 0.0, "Hf": 0.05, "In": 0.0, "Ta": 0.0}, "lowest_empty_state_shares": {"O": 0.47, "Si": 0.02, "Hf": 0.04, "In": 0.17, "Ta": 0.31}, "threshold_shift_V": -0.957, "largest_force_left_eV_per_angstrom": 0.441, "dopants": {"In": {"effective_coordination_number": 4.85, "oxygen_bond_angstrom": 2.111, "share_of_its_oxygens_on_Si": 0.11, "share_of_its_oxygens_on_Hf": 0.56}, "Ta": {"effective_coordination_number": 4.9, "oxygen_bond_angstrom": 1.935, "share_of_its_oxygens_on_Si": 0.22, "share_of_its_oxygens_on_Hf": 0.63}}, "Si_O_Si_bridges": 44, "oxygens_on_one_Si": 8, "O_O_bonds": 0}, "structure_from_the_learned_potentials": {"cell_angstrom": [10.5, 10.5, 29.0], "elements": "O Si O Si O O O Si Si Si Si O O O O O O O Si O O O O O O O O Si Si O O O Si Si Si Si O O O O O Si O Si Si O O Si O O O Si Si Si O O Si O O O O O O O O O O Si Si O O Si O O O O Hf O Hf O Hf O O O O O O O Hf O O O O Hf O Hf Hf Hf Hf Hf O O O O O O O O Hf Hf O O O O O O O O Hf Hf O O Hf O Hf O O Hf O Hf O Hf O O Hf O Hf O Hf Hf O Hf O O In O O In O O O O Ta O O Ta O O O O O O O Ta O Ta Ta O O Ta", "tags": "11100011011101111000110011011101001011001111000111100000000100000100000112211211111112122112122122112222121111211122211212222222211211212212112211111111111111111111111111", "positions_angstrom": [[8.093, 5.253, 11.859], [2.369, 3.659, 13.896], [6.191, 2.666, 9.217], [8.991, 2.382, 6.179], [5.299, 9.043, 7.078], [9.316, 6.219, 5.093], [0.436, 2.076, 12.306], [7.519, 1.095, 11.608], [4.609, 7.704, 7.661], [1.937, 4.984, 11.184], [5.311, 2.547, 10.574], [1.926, 0.566, 10.535], [9.418, 9.768, 7.441], [10.258, 10.141, 11.645], [7.064, 5.363, 9.519], [2.867, 6.336, 11.069], [4.342, 5.204, 9.307], [3.86, 3.095, 7.966], [1.38, 1.75, 6.538], [6.755, 5.609, 5.086], [2.572, 4.047, 12.344], [4.483, 7.747, 9.291], [10.026, 8.776, 5.092], [5.055, 3.831, 5.827], [5.728, 3.894, 11.393], [8.199, 1.2, 10.11], [8.08, 2.36, 7.533], [4.304, 6.493, 10.307], [9.49, 5.896, 11.266], [9.38, 7.47, 11.616], [10.437, 7.407, 7.291], [5.91, 1.318, 11.449], [5.292, 5.45, 5.759], [2.692, 6.386, 6.11], [2.836, 1.161, 9.303], [8.342, 5.941, 8.719], [5.567, 6.426, 11.338], [9.61, 5.63, 9.661], [0.071, 2.704, 6.452], [8.96, 0.892, 5.475], [1.984, 4.301, 9.687], [1.038, 0.62, 11.9], [0.403, 5.24, 11.755], [0.002, 8.588, 11.244], [9.948, 10.167, 5.942], [8.339, 5.241, 7.278], [8.464, 3.611, 5.26], [7.359, 1.642, 8.776], [7.72, 10.278, 12.485], [1.758, 0.022, 13.263], [5.854, 1.06, 14.849], [4.161, 2.634, 6.444], [5.199, 0.071, 7.593], [8.218, 5.172, 5.659], [0.951, 0.298, 5.94], [2.693, 2.35, 5.773], [10.4, 7.28, 5.66], [2.547, 5.174, 7.203], [3.906, 0.121, 8.572], [0.027, 8.585, 9.611], [8.208, 7.57, 8.56], [5.4, 6.366, 7.126], [3.919, 6.022, 5.076], [6.625, 0.3, 8.301], [1.715, 1.569, 8.102], [3.761, 2.198, 10.245], [4.995, 1.237, 6.467], [9.597, 8.398, 8.29], [3.162, 4.442, 8.531], [3.12, 7.67, 7.004], [1.366, 6.71, 5.258], [6.632, 5.205, 11.071], [5.805, 0.93, 18.408], [1.905, 9.755, 23.92], [1.906, 6.257, 23.924], [1.034, 4.437, 18.081], [1.524, 2.529, 18.651], [1.903, 2.755, 23.92], [4.458, 4.543, 16.226], [8.173, 2.613, 19.986], [4.199, 0.897, 19.764], [8.232, 1.175, 17.899], [2.859, 1.051, 18.214], [5.503, 6.278, 20.186], [3.032, 9.601, 19.649], [4.31, 4.508, 21.911], [2.961, 6.388, 20.012], [9.56, 4.513, 21.909], [3.056, 8.006, 23.496], [5.467, 9.713, 20.285], [0.209, 9.778, 20.351], [9.563, 8.005, 21.911], [8.438, 7.994, 18.173], [3.052, 1.006, 23.493], [6.831, 1.008, 22.107], [7.471, 4.95, 16.032], [0.47, 9.755, 22.391], [5.721, 6.257, 22.395], [4.37, 8.021, 19.713], [9.677, 8.175, 19.799], [9.556, 1.012, 21.908], [1.585, 4.508, 22.106], [9.596, 9.759, 23.859], [9.594, 2.76, 23.86], [5.254, 6.418, 16.231], [9.598, 6.257, 23.866], [8.193, 9.84, 19.852], [3.076, 2.197, 14.154], [9.645, 7.857, 16.368], [1.623, 6.365, 18.501], [6.835, 4.509, 22.105], [0.696, 2.5, 16.604], [0.36, 2.463, 20.211], [0.894, 9.708, 15.941], [4.306, 1.007, 21.91], [7.157, 6.257, 23.923], [4.347, 9.758, 23.868], [3.058, 7.844, 17.71], [7.207, 9.697, 18.148], [8.302, 1.008, 23.492], [6.359, 4.112, 17.72], [4.347, 6.255, 23.864], [8.306, 8.006, 23.494], [1.59, 8.007, 22.104], [3.052, 4.505, 23.494], [7.154, 2.759, 23.921], [6.837, 8.006, 22.106], [5.717, 2.758, 22.394], [7.156, 9.756, 23.921], [9.48, 0.979, 19.841], [8.15, 2.434, 12.372], [5.718, 9.756, 22.395], [5.556, 2.836, 20.106], [8.958, 4.128, 17.238], [0.467, 2.758, 22.391], [0.372, 0.616, 18.29], [8.304, 4.508, 23.494], [1.581, 1.006, 22.104], [2.031, 9.732, 17.797], [0.469, 6.258, 22.395], [3.096, 2.91, 19.851], [4.216, 4.704, 19.813], [4.312, 8.013, 21.913], [4.344, 2.757, 23.863], [9.91, 0.753, 16.446], [3.519, 5.041, 17.96], [6.019, 4.192, 15.021], [7.306, 10.108, 14.423], [3.591, 10.108, 16.235], [5.485, 8.612, 17.867], [0.275, 6.49, 20.052], [2.946, 7.961, 14.832], [9.575, 2.751, 13.525], [0.772, 3.716, 14.324], [0.522, 8.211, 18.14], [6.895, 2.553, 18.7], [10.28, 8.051, 14.426], [8.977, 4.135, 14.776], [8.363, 9.67, 16.21], [8.182, 6.73, 15.768], [9.249, 1.29, 14.563], [2.984, 4.71, 14.942], [5.785, 8.822, 15.021], [4.148, 1.247, 15.413], [4.232, 2.554, 16.652], [0.047, 4.291, 16.311], [4.528, 8.119, 16.127], [1.281, 8.195, 12.204], [0.448, 6.183, 16.46], [1.44, 8.788, 14.064]]}, "structure_after_r2SCAN": {"cell_angstrom": [10.5, 10.5, 29.0], "elements": "O Si O Si O O O Si Si Si Si O O O O O O O Si O O O O O O O O Si Si O O O Si Si Si Si O O O O O Si O Si Si O O Si O O O Si Si Si O O Si O O O O O O O O O O Si Si O O Si O O O O Hf O Hf O Hf O O O O O O O Hf O O O O Hf O Hf Hf Hf Hf Hf O O O O O O O O Hf Hf O O O O O O O O Hf Hf O O Hf O Hf O O Hf O Hf O Hf O O Hf O Hf O Hf Hf O Hf O O In O O In O O O O Ta O O Ta O O O O O O O Ta O Ta Ta O O Ta", "tags": "11100011011101111000110011011101001011001111000111100000000100000100000112211211111112122112122122112222121111211122211212222222211211212212112211111111111111111111111111", "positions_angstrom": [[8.105, 5.281, 11.856], [2.555, 3.567, 13.737], [6.183, 2.668, 9.197], [8.991, 2.382, 6.179], [5.299, 9.043, 7.078], [9.316, 6.219, 5.093], [0.498, 2.102, 12.079], [7.564, 1.091, 11.555], [4.609, 7.704, 7.661], [1.935, 4.943, 11.13], [5.325, 2.536, 10.568], [1.943, 0.496, 10.418], [9.418, 9.768, 7.441], [10.323, 10.126, 11.643], [7.068, 5.363, 9.52], [2.84, 6.309, 11.026], [4.343, 5.189, 9.311], [3.86, 3.095, 7.966], [1.38, 1.75, 6.538], [6.755, 5.609, 5.086], [2.662, 3.966, 12.184], [4.483, 7.733, 9.288], [10.026, 8.776, 5.092], [5.055, 3.831, 5.827], [5.754, 3.88, 11.389], [8.237, 1.235, 10.062], [8.08, 2.36, 7.533], [4.293, 6.482, 10.305], [9.52, 5.896, 11.272], [9.518, 7.451, 11.681], [10.437, 7.407, 7.291], [5.95, 1.301, 11.412], [5.292, 5.45, 5.759], [2.692, 6.386, 6.11], [2.855, 1.172, 9.27], [8.342, 5.941, 8.719], [5.554, 6.409, 11.336], [9.615, 5.648, 9.663], [0.071, 2.704, 6.452], [8.96, 0.892, 5.475], [1.952, 4.284, 9.63], [1.1, 0.622, 11.783], [0.405, 5.149, 11.739], [0.117, 8.581, 11.246], [9.948, 10.167, 5.942], [8.339, 5.241, 7.278], [8.464, 3.611, 5.26], [7.356, 1.647, 8.763], [7.82, 10.244, 12.345], [1.953, 0.127, 13.084], [6.276, 1.087, 14.611], [4.161, 2.634, 6.444], [5.199, 0.071, 7.593], [8.218, 5.172, 5.659], [0.951, 0.298, 5.94], [2.693, 2.35, 5.773], [10.4, 7.28, 5.66], [2.547, 5.174, 7.203], [3.906, 0.121, 8.572], [0.026, 8.565, 9.609], [8.208, 7.57, 8.56], [5.4, 6.366, 7.126], [3.919, 6.022, 5.076], [6.625, 0.3, 8.301], [1.715, 1.569, 8.102], [3.773, 2.188, 10.24], [4.995, 1.237, 6.467], [9.597, 8.398, 8.29], [3.162, 4.442, 8.531], [3.12, 7.67, 7.004], [1.366, 6.71, 5.258], [6.638, 5.204, 11.073], [6.524, 1.109, 18.041], [2.892, 9.799, 23.525], [2.893, 6.301, 23.529], [1.158, 4.572, 17.879], [2.425, 2.854, 18.27], [2.89, 2.799, 23.526], [4.66, 4.532, 15.905], [9.018, 2.698, 19.65], [4.976, 1.039, 19.417], [8.925, 1.16, 17.67], [3.412, 1.09, 18.075], [6.383, 6.32, 19.808], [3.977, 9.663, 19.397], [5.297, 4.551, 21.516], [3.857, 6.323, 19.536], [10.547, 4.557, 21.514], [4.043, 8.05, 23.101], [6.497, 9.711, 19.833], [1.272, 9.737, 19.822], [10.55, 8.049, 21.516], [8.943, 7.972, 18.084], [4.039, 1.05, 23.098], [7.818, 1.052, 21.712], [7.613, 4.948, 15.896], [1.457, 9.799, 21.996], [6.708, 6.301, 22.0], [5.152, 7.989, 19.348], [10.435, 8.236, 19.47], [10.544, 1.056, 21.513], [2.572, 4.551, 21.711], [10.583, 9.803, 23.464], [10.581, 2.804, 23.465], [5.523, 6.336, 16.072], [10.585, 6.301, 23.471], [9.162, 9.925, 19.633], [3.384, 2.184, 13.996], [9.879, 7.72, 16.201], [2.279, 6.316, 18.22], [7.822, 4.552, 21.71], [1.27, 2.609, 16.391], [1.309, 2.532, 19.827], [1.706, 9.974, 15.675], [5.293, 1.051, 21.515], [8.144, 6.301, 23.528], [5.334, 9.802, 23.473], [3.594, 7.88, 17.508], [7.779, 9.776, 18.153], [9.289, 1.052, 23.097], [6.548, 4.27, 17.668], [5.334, 6.298, 23.469], [9.293, 8.05, 23.1], [2.577, 8.05, 21.71], [4.04, 4.549, 23.1], [8.141, 2.803, 23.527], [7.824, 8.05, 21.711], [6.704, 2.802, 21.999], [8.143, 9.8, 23.526], [10.319, 1.115, 19.477], [8.19, 2.417, 12.337], [6.705, 9.8, 22.0], [6.484, 2.885, 19.827], [9.012, 3.827, 17.067], [1.454, 2.801, 21.996], [0.984, 0.68, 17.9], [9.291, 4.552, 23.099], [2.568, 1.05, 21.709], [2.555, 9.782, 17.864], [1.456, 6.302, 22.0], [4.028, 2.927, 19.578], [5.198, 4.668, 19.378], [5.299, 8.056, 21.518], [5.331, 2.8, 23.468], [10.531, 0.691, 16.102], [3.664, 4.659, 17.728], [6.262, 4.112, 14.818], [7.76, 10.082, 14.326], [4.248, 10.112, 16.143], [6.126, 8.59, 17.539], [1.154, 6.578, 19.804], [3.414, 8.054, 14.614], [9.71, 2.801, 13.342], [0.958, 3.607, 14.164], [1.032, 8.086, 17.69], [7.77, 2.692, 18.324], [10.664, 8.283, 14.43], [9.174, 4.154, 14.653], [8.875, 9.637, 16.043], [8.359, 6.7, 15.61], [9.52, 1.329, 14.412], [3.174, 4.721, 14.68], [6.248, 8.734, 14.727], [4.58, 1.211, 15.186], [4.597, 2.545, 16.413], [0.258, 4.206, 16.145], [4.99, 8.17, 15.895], [1.464, 8.257, 12.106], [0.606, 6.031, 15.961], [1.844, 8.909, 13.967]]}, "run_times": ["melt and quench of 2 cells with the learned potential PET-MAD, 64 runs (170 atoms): 2,376 to 5,275 s each on 4 vCPUs (AMD EPYC, Intel Xeon).", "r²SCAN relaxation, 128 runs (170 atoms): 103 to 959 s each on 16 vCPUs (AMD EPYC, Intel Xeon).", "HSE06 single point, 4 runs (170 atoms): 453 to 756 s each on 16 vCPUs (AMD EPYC, Intel Xeon)."]}